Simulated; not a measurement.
{"step": "SiBr2I2* → SiBr2I* + I*", "face": "hexagonal MoSi₂(10-11)", "about": "Part of a network of reactions for the thermal atomic layer deposition of MoSi2 on itself. The slab was cut from the crystal at rev-vdW-DF2's lattice (a = 4.612, c = 6.600 Å), and is 6.8 Å thick, with its lowest 45% of atoms held and Si outermost. In rev-vdW-DF2 it had the lowest surface energy, by only 0.7%, of 24 endings of 6 low-index faces that aren't polar, each in its smallest cell, at chemical potentials midway between those of the film's equilibria with its two neighbouring solids. In rev-vdW-DF2's tests of this slab with Cl, CO and an adatom, a finer k-mesh than the energies' moved an energy of adsorption by up to 0.02 eV (1.5%), a wider cell (where the site was the same) by 0.02 eV (1.3%), and more held layers by 0.03 eV (2.0%), where the percentages are of those energies' mean size. The solid MoSi2 of a cycle's reactions is the usual form, against which this one's static energy is +0.028 eV an atom in rev-vdW-DF2. The film is taken to be this form of the crystal, though it may grow in another, or be amorphous.", "method": "Plane-wave PAW DFT in our DFT code. rev-vdW-DF2 made the structures and vibrations, from starts that learned potentials proposed, and r²SCAN+rVV10, optB88-vdW and RPBE are single points on those structures. optB88-vdW is close kin to rev-vdW-DF2, so their agreement shows little, and RPBE has no dispersion, so it binds large fragments too weakly. A star marks what is adsorbed. Each fragment is alone in its cell on a clean face, where a film that grows is crowded and rough. Energies are electronic, with no zero-point energy unless they say so. The slab is Mo18Si42, with its lowest 27 atoms held, in a cell of 1.07 nm² by 25 Å, with a dipole correction. Its k-mesh is 2×2 shifted for structures and 3×3 for energies, which are extrapolated from a Gaussian smearing of 0.2 eV. Each energy had a search for lower electronic states. rev-vdW-DF2's also tested for a magnet, and the other methods have spin only where it found one. Wavenumbers are with the slab held still, so by the reduced mass the stretch of a bond to one of its atoms is too low, by up to about half where that atom is much the lighter. Reactants and products are each at their lowest found, and apart, from runs that aren't among those timed here. For a metal complex that any cycle doses, a whole silane, H2, O2, O3 and N2O, that is only among the forms in which it lands from the gas. Free molecules and solids were relaxed in rev-vdW-DF2 too, in cells and meshes of their own, and each method has one cutoff for them and the slab. Atoms count as bonded within 1.22 times the sum of their covalent radii plus 0.1 Å, and hollows of different stacking aren't told apart.", "search": "The learned potential PET-MAD began 18 scans and 40 guesses with the bonds half made, and refined the lowest, which it also tried at 24 other places. Another learned potential climbed from 32 copies of the lowest tops. DFT tried 2 of the lowest paths, and a lower one may exist. Moves between sites and conformers are taken to be faster than the step. One calculator jumped between all these structures, which is the likely cause of any warning on its trajectory's energy.", "known_errors": ["Against 15 barriers of small molecules on Ru, Rh, Ir and NiAl, derived from measurements (three are those of functionals that match molecular beams, one of them RPBE), the mean absolute error was 0.41 eV (46% of the mean size) in rev-vdW-DF2, 0.50 (55%) in r²SCAN+rVV10, 0.35 (39%) in optB88-vdW and 0.16 (18%) in RPBE. On average rev-vdW-DF2 put the 7 from the gas 0.56 eV (77%) too low, the 5 splittings on the surface 0.29 eV (31%) too low and the 3 recombinations 0.28 eV (22%) too high. In rev-vdW-DF2, 29 differences between them of over 0.2 eV (0.87 on average) were 58% off, and 86% had the right sign. So rev-vdW-DF2 missed our pass mark (0.2 eV and 25%, with differences under 50% off and 85% right in sign). RPBE met it. Trends between faces are barely tested. No measured case had a halogen, a precursor or a large ligand, or was on Mo or a silicide.", "A random 162 steps were searched again on PET-MAD alone, about three times as hard and from another seed. In rev-vdW-DF2 its top was over 0.1 eV lower (about 14% of a typical barrier) in 24, and that much higher in 11. Only 10 of the lower ones were converged saddles that lead to the products, and those were at most 0.5 eV lower.", "As a test of the program alone, VASP made r²SCAN+rVV10 single points on the same structures for 1099 steps of smaller fragments without spin. Its barriers differed from our DFT code's by a mean 0.004 eV (0.6% of their mean size), and by at most 0.03."], "outcome": "On the lowest proposed path DFT found no saddle, and its start relaxed straight to the products. The top is no stationary point: DFT relaxed it with its reacting coordinates held where PET-MAD's path was highest, and with springs on any other bond within the adsorbate that was about to part.", "top_above_the_reactants_eV": {"rev-vdW-DF2": 0.09, "r²SCAN+rVV10": 0.2, "optB88-vdW": 0.14, "RPBE": 0.38, "range": "0.29 eV, 143% of their mean size (0.11 eV without RPBE)"}, "top_above_the_free_molecule_eV": {"rev-vdW-DF2": -0.6, "r²SCAN+rVV10": -0.49, "optB88-vdW": -0.66, "RPBE": 0.69, "range": "1.35 eV, 221% of their mean size (0.17 eV without RPBE)", "signs": "differ, but only by RPBE's"}, "reaction_energy_eV": {"rev-vdW-DF2": -1.45, "r²SCAN+rVV10": -1.63, "optB88-vdW": -1.35, "RPBE": -0.76, "range": "0.87 eV, 67% of their mean size (0.28 eV without RPBE)", "signs": "agree"}, "rates": {"about": "By transition-state theory, at kT/h over the highest in free energy of the top and the two sides, with no tunnelling, diffusion or count of equivalent paths. Where two fragments meet, a constant is per site, and is to be multiplied by both coverages. The adsorbate's atoms vibrate harmonically on a rigid slab, with imaginary modes and those under 50 cm⁻¹ raised to that, which understates the entropy of what is loosely bound.", "°C": [200, 300, 400], "forward": {"rev-vdW-DF2_zero_point_change_to_the_top_eV": -0.02, "rev-vdW-DF2_prefactor_over_the_top_at_300_°C_per_s": "4.4e+12", "log10_rate_constant_per_s": {"rev-vdW-DF2": [11.9, 12.1, 12.2], "r²SCAN+rVV10": [10.7, 11.1, 11.4], "optB88-vdW": [11.3, 11.6, 11.8], "RPBE": [8.8, 9.5, 10.0], "range": [3.1, 2.6, 2.2], "range_without_RPBE": [1.2, 1.0, 0.8]}}, "backward": {"rev-vdW-DF2_zero_point_change_to_the_top_eV": -0.01, "rev-vdW-DF2_prefactor_over_the_top_at_300_°C_per_s": "7.0e+12", "log10_rate_constant_per_s": {"rev-vdW-DF2": [-3.4, -0.6, 1.4], "r²SCAN+rVV10": [-6.5, -3.1, -0.7], "optB88-vdW": [-3.0, -0.2, 1.8], "RPBE": [0.7, 2.9, 4.4], "range": [7.2, 6.0, 5.1], "range_without_RPBE": [3.5, 2.9, 2.5]}}, "from_the_gas": {"about": "Of an ideal gas that is trapped at every collision, and then either leaves or takes this step, on 15 sites a nm².", "collisions_per_site_and_s_at_10_Pa": [3800.0, 3500.0, 3200.0], "log10_chance_per_collision": {"rev-vdW-DF2": [0.0, -0.3, -0.7], "r²SCAN+rVV10": [-0.4, -1.0, -1.4], "optB88-vdW": [0.0, -0.1, -0.4], "RPBE": [-12.8, -11.3, -10.2], "range": [12.8, 11.2, 9.8], "range_without_RPBE": [0.4, 0.9, 1.0]}}}, "in_rev-vdW-DF2": {"apart": {"SiBr2I2*": "no bond to the slab", "SiBr2I*": "Si to 1 Si; I to 1 Mo and 1 Si", "I*": "I to 1 Mo and 1 Si"}, "along_the_path": {"top": {"eV_against_the_top_on_the_structures_mesh": 0.0, "parting_Si2–I5_Å": 2.8, "bonded": "I to 1 Si; I to 1 Mo and 1 Si"}, "after": {"eV_against_the_top_on_the_structures_mesh": -1.09, "parting_Si2–I5_Å": 3.94, "bonded": "Si to 1 Si; I to 1 Mo and 1 Si"}}, "at_the_top": {"bonds_to_the_slab_Å": {"I4–Si(s)": [3.0], "I5–Si(s)": [2.71], "I5–Mo(s)": [2.92]}, "own_bonds_Å": {"Br1–Si2": 2.27, "Si2–Br3": 2.27, "Si2–I4": 2.6, "Si2–I5": 2.8}, "bader_charge_e": -0.39, "bader_charges_e": {"Br1": -0.61, "Si2": 1.37, "Br3": -0.61, "I4": -0.31, "I5": -0.23}, "work_function_eV": {"clean": 5.07, "with_it": 5.35}, "d_band_centre_of_the_bonded_atoms_when_clean_eV": -0.1, "largest_move_of_a_slab_atom_Å": 0.79, "wavenumbers_cm-1": "32i 18 25 30 42 46 58 65 86 91 104 127 268 364 391", "structure_Å": "Br1 0.00 0.00 5.11; Si2 0.31 1.10 3.14; Br3 0.70 3.24 3.76; I4 2.52 0.08 2.22; I5 -1.58 -0.30 1.61; Si(s) 1.55 -0.44 -0.57; Mo(s) -0.86 0.26 -1.16; Si(s) -3.65 -1.35 0.20"}}, "notes": ["SiBr2I2* is taken as it lands from the gas, with no full bond from its Si to the slab. A form with one may be much lower, and may be the one in which it lands on another face.", "Another path has a saddle in rev-vdW-DF2, at +0.43 eV from this top.", "In RPBE the reactant lies above the free molecule at this structure, so that method's rates here mean little."], "doubts": ["Some of these results are doubtful; see the notes after them."], "notes_on_the_results": {"doubts": ["SiBr2I* moves an atom of the slab by 1.08 Å, so it doesn't simply lie on the face as that was cut.", "I* moves an atom of the slab by 0.85 Å, so it doesn't simply lie on the face as that was cut.", "The top moves an atom of the slab by 0.79 Å, so it doesn't simply lie on the face as that was cut."]}, "run_times": ["a search for a fragment's poses with the learned potential PET-MAD (65 atoms): 293 s on 16 vCPUs (AMD EPYC).", "a search for a step's saddles with the learned potential PET-MAD (65 atoms): 1,167 s on 16 vCPUs (Intel Xeon).", "rev-vdW-DF2 search for a saddle and its ends in our DFT code, with the learned potential PET-MAD choosing the steps, 2 runs (65 atoms): 289 to 1,153 s each on 16 vCPUs (AMD EPYC, Intel Xeon).", "rev-vdW-DF2 relaxation of a slab in our DFT code (60 atoms): 35 s on 16 vCPUs (Intel Xeon).", "rev-vdW-DF2 single point on a slab in our DFT code, with a search for lower electronic states, 3 runs (60 to 65 atoms): 21 to 489 s each on 16 vCPUs (AMD EPYC, Intel Xeon).", "r²SCAN+rVV10 single point on a slab in our DFT code, with a search for lower electronic states, 2 runs (60 to 65 atoms): 65 to 94 s each on 16 vCPUs (AMD EPYC, Intel Xeon).", "optB88-vdW single point on a slab in our DFT code, with a search for lower electronic states, 2 runs (60 to 65 atoms): 29 to 38 s each on 16 vCPUs (AMD EPYC, Intel Xeon).", "RPBE single point on a slab in our DFT code, with a search for lower electronic states, 2 runs (60 to 65 atoms): 33 to 40 s each on 16 vCPUs (Intel Xeon).", "searches for saddles and their ends with a learned potential, and not DFT (65 atoms): 30 s on one shared H100.", "rev-vdW-DF2 force constants of an adsorbate by finite differences in our DFT code (65 atoms): 420 s on 16 vCPUs (AMD EPYC)."]}